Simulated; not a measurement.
{"formula": "ZnV3O7", "space_group": "P-1", "property": "phonon spectrum", "method": {"name": "harmonic phonons by finite displacements in r²SCAN+U", "program": "The DFT code for the forces and phonopy 4.13 for the interpolation, with our own scripts for the force constants and sums", "known_error": "In our tests of r²SCAN on magnetic insulators, mostly with a U, the highest optical frequency at Γ, without any longitudinal shift, was typically 1% from the measured one and at worst 35% (17 crystals), and the entropy, which lacks the spins' part, up to 22% too low (4)."}, "notes": ["The force constants are from frozen waves at 8 distinct wavevectors, on a superlattice that is at least 13 Å across.", "The LO–TO splitting is from Born charges and ε∞ found by perturbation theory with PBEsol+U, on the crystal as relaxed in PBEsol+U, with a U of 2.4 eV on V, so the longitudinal modes and the highest frequency are less sure than the rest.", "The optical frequencies at Γ are without the shift of the longitudinal modes.", "The sums over the modes are given whether or not the crystal survives to each temperature, and leave out anharmonicity, thermal expansion and the spins' part.", "The forces are those of its calculated ferrimagnetic order at 0 K.", "An instability between the calculated wavevectors could be missed, as could a weak one to a uniform strain.", "The Debye temperature is that of a Debye spectrum with the same mean frequency, and can lie far from the usual one, which rests on the sound waves.", "The dispersion's lines are in the reciprocal axes of the conventional cell, and run from Γ up to the wave that doubles the primitive cell. A point with * is interpolated, which is least sure for the lowest branches, and can make a real mode imaginary. At ζ = 0 the longitudinal modes have their shift for that direction.", "Wavevectors q are in the reciprocal axes of the conventional cell.", "The remaining notes are on the crystal's structure and ground state.", "r²SCAN+U can choose the wrong magnetic order, or give one to a crystal that really has none.", "A U can give moments to a compound with one d electron that really has none, as it does the metal SrVO₃, and VO₂, whose ions really pair."], "structure": {"cell": {"a": 6.516, "b": 6.592, "c": 6.627, "alpha": 71.08, "beta": 71.4, "gamma": 72.09}, "sites": [["Zn", "2i", 0.1457, 0.127, 0.1158], ["V", "2i", 0.1234, 0.2755, 0.5758], ["V", "2i", 0.2791, 0.5852, 0.1289], ["V", "2i", 0.4236, 0.8543, 0.7079], ["O", "2i", 0.011, 0.3271, 0.8739], ["O", "2i", 0.117, 0.9879, 0.6752], ["O", "2i", 0.1685, 0.5805, 0.4439], ["O", "2i", 0.2568, 0.2632, 0.2614], ["O", "2i", 0.3343, 0.877, 0.0004], ["O", "2i", 0.4151, 0.5501, 0.8365], ["O", "2i", 0.4458, 0.1655, 0.5775]], "relaxed_in": "r²SCAN+U (U = 1 eV on V)", "starting_structure": "a guess, made by putting other elements into another crystal's structure, and relaxing or resizing it with learned potentials"}, "values": {"has_imaginary_modes": false, "highest_frequency_cm-1": 747, "optical_frequencies_at_gamma_cm-1": [64, 77, 118, 119, 133, 135, 149, 151, 168, 171, 174, 188, 199, 207, 225, 233, 254, 268, 273, 277, 282, 285, 313, 324, 346, 352, 357, 358, 363, 386, 393, 395, 401, 416, 430, 432, 435, 442, 444, 453, 454, 466, 478, 484, 518, 524, 545, 552, 559, 560, 588, 593, 601, 614, 618, 623, 651, 657, 665, 668, 698, 700, 717], "highest_longitudinal_frequency_at_gamma_cm-1": 742, "frequencies_at_zone_boundary_cm-1": {"q = (1/2, 1/2, 1/2)": [31, 40, 83, 96, 109, 113, 118, 124, 132, 144, 152, 169, 172, 181, 182, 214, 216, 238, 248, 258, 261, 271, 271, 277, 294, 312, 316, 339, 355, 359, 360, 367, 382, 383, 391, 394, 412, 428, 431, 435, 439, 442, 451, 458, 471, 478, 481, 504, 523, 526, 545, 568, 570, 585, 601, 604, 621, 626, 647, 660, 662, 667, 674, 713, 736, 745], "q = (0, 0, 1/2)": [54, 67, 67, 75, 110, 115, 119, 125, 138, 138, 153, 161, 168, 178, 186, 207, 209, 217, 229, 258, 268, 283, 292, 298, 302, 314, 328, 336, 357, 365, 369, 370, 394, 399, 401, 413, 414, 432, 432, 444, 449, 454, 461, 468, 481, 484, 512, 512, 524, 535, 557, 565, 583, 585, 593, 613, 620, 632, 640, 651, 673, 677, 685, 690, 719, 728], "q = (1/2, 1/2, 0)": [56, 67, 70, 108, 110, 111, 122, 128, 134, 138, 152, 160, 163, 182, 197, 202, 206, 218, 247, 255, 256, 277, 284, 296, 304, 324, 324, 332, 354, 365, 365, 375, 390, 398, 400, 411, 417, 432, 432, 445, 445, 454, 463, 470, 474, 479, 504, 508, 531, 539, 545, 552, 572, 604, 606, 607, 612, 624, 627, 649, 666, 668, 690, 701, 733, 742], "q = (0, 1/2, 0)": [59, 69, 71, 77, 103, 105, 122, 131, 134, 146, 152, 158, 166, 179, 188, 202, 217, 225, 237, 261, 262, 282, 298, 299, 307, 307, 338, 339, 360, 367, 371, 376, 382, 383, 403, 404, 431, 432, 434, 438, 443, 454, 460, 465, 475, 485, 504, 505, 526, 536, 541, 575, 588, 591, 600, 605, 616, 622, 647, 652, 656, 662, 690, 713, 718, 736], "q = (1/2, 0, 1/2)": [61, 62, 76, 94, 110, 112, 123, 131, 135, 147, 151, 154, 159, 179, 189, 207, 222, 230, 247, 252, 267, 277, 282, 296, 308, 310, 332, 344, 359, 367, 373, 373, 383, 383, 401, 401, 430, 431, 434, 436, 443, 455, 461, 462, 478, 479, 491, 517, 520, 525, 554, 562, 583, 590, 606, 608, 614, 616, 638, 648, 664, 669, 695, 704, 725, 743], "q = (1/2, 0, 0)": [62, 64, 74, 92, 105, 109, 119, 127, 134, 136, 151, 156, 163, 179, 191, 203, 215, 224, 243, 246, 258, 269, 279, 293, 310, 319, 346, 347, 354, 356, 377, 378, 380, 391, 401, 413, 418, 423, 430, 438, 459, 468, 468, 474, 476, 482, 502, 514, 519, 541, 560, 565, 578, 584, 612, 612, 618, 626, 627, 641, 663, 683, 692, 693, 724, 743], "q = (0, 1/2, 1/2)": [64, 78, 79, 101, 105, 112, 126, 127, 131, 141, 149, 159, 161, 183, 196, 202, 227, 229, 237, 249, 256, 270, 270, 291, 305, 314, 346, 346, 357, 359, 369, 375, 376, 389, 399, 414, 418, 428, 433, 437, 460, 464, 467, 469, 474, 481, 506, 515, 515, 535, 538, 551, 560, 592, 604, 618, 619, 625, 630, 657, 665, 685, 706, 715, 718, 727]}, "dispersion_cm-1": {"(ζ, 0, 0)": {"ζ = 0": [0, 0, 0, 64, 77, 118, 130, 135, 138, 149, 152, 170, 174, 178, 188, 199, 207, 225, 234, 261, 272, 273, 277, 282, 312, 324, 334, 346, 356, 358, 363, 386, 393, 395, 401, 415, 429, 431, 435, 442, 444, 451, 454, 466, 478, 484, 495, 524, 541, 545, 559, 559, 588, 591, 601, 607, 618, 623, 633, 657, 661, 668, 672, 698, 717, 736], "ζ = 1/4*": [33, 48, 68, 84, 92, 118, 122, 132, 135, 141, 144, 158, 163, 173, 190, 202, 210, 230, 239, 255, 267, 272, 277, 289, 319, 326, 327, 342, 359, 362, 368, 374, 382, 399, 403, 412, 417, 429, 437, 439, 452, 460, 466, 468, 476, 484, 499, 514, 534, 547, 555, 567, 576, 592, 602, 616, 620, 624, 633, 639, 662, 677, 683, 697, 721, 740], "ζ = 1/2": [62, 64, 74, 92, 105, 109, 119, 127, 134, 136, 151, 156, 163, 179, 191, 203, 215, 224, 243, 246, 258, 269, 279, 293, 310, 319, 346, 347, 354, 356, 377, 378, 380, 391, 401, 413, 418, 423, 430, 438, 459, 468, 468, 474, 476, 482, 502, 514, 519, 541, 560, 565, 578, 584, 612, 612, 618, 626, 627, 641, 663, 683, 692, 693, 724, 743]}, "(0, ζ, 0)": {"ζ = 0": [0, 0, 0, 64, 77, 118, 119, 135, 147, 149, 157, 169, 174, 175, 188, 199, 207, 225, 244, 268, 269, 273, 282, 285, 312, 324, 344, 346, 353, 358, 363, 386, 391, 395, 401, 411, 429, 429, 434, 442, 444, 444, 454, 466, 478, 484, 488, 520, 530, 545, 555, 559, 588, 591, 601, 613, 618, 623, 633, 651, 657, 666, 697, 698, 717, 726], "ζ = 1/4*": [33, 48, 65, 84, 85, 111, 120, 130, 134, 143, 153, 161, 169, 180, 189, 203, 211, 222, 249, 259, 267, 279, 288, 290, 313, 318, 336, 344, 357, 363, 371, 380, 382, 388, 400, 412, 427, 430, 436, 438, 441, 451, 458, 470, 478, 483, 495, 515, 526, 539, 550, 567, 588, 592, 601, 606, 618, 621, 644, 649, 653, 667, 691, 707, 719, 732], "ζ = 1/2": [59, 69, 71, 77, 103, 105, 122, 131, 134, 146, 152, 158, 166, 179, 188, 202, 217, 225, 237, 261, 262, 282, 298, 299, 307, 307, 338, 339, 360, 367, 371, 376, 382, 383, 403, 404, 431, 432, 434, 438, 443, 454, 460, 465, 475, 485, 504, 505, 526, 536, 541, 575, 588, 591, 600, 605, 616, 622, 647, 652, 656, 662, 690, 713, 718, 736]}, "(0, 0, ζ)": {"ζ = 0": [0, 0, 0, 64, 77, 118, 124, 135, 146, 149, 161, 169, 171, 174, 188, 199, 209, 225, 243, 254, 270, 273, 279, 282, 309, 324, 332, 346, 357, 358, 363, 386, 393, 395, 401, 415, 428, 429, 434, 442, 444, 451, 453, 466, 478, 484, 517, 524, 544, 545, 554, 559, 570, 588, 594, 601, 618, 623, 651, 657, 664, 665, 688, 698, 710, 717], "ζ = 1/4*": [32, 41, 71, 78, 84, 120, 122, 128, 135, 141, 154, 164, 167, 177, 181, 205, 211, 220, 249, 252, 270, 273, 283, 292, 309, 326, 335, 337, 349, 356, 369, 378, 389, 399, 400, 417, 419, 430, 437, 443, 448, 451, 461, 467, 481, 482, 515, 521, 530, 541, 552, 560, 576, 587, 600, 611, 614, 625, 646, 651, 668, 671, 688, 699, 711, 724], "ζ = 1/2": [54, 67, 67, 75, 110, 115, 119, 125, 138, 138, 153, 161, 168, 178, 186, 207, 209, 217, 229, 258, 268, 283, 292, 298, 302, 314, 328, 336, 357, 365, 369, 370, 394, 399, 401, 413, 414, 432, 432, 444, 449, 454, 461, 468, 481, 484, 512, 512, 524, 535, 557, 565, 583, 585, 593, 613, 620, 632, 640, 651, 673, 677, 685, 690, 719, 728]}}, "density_of_states": {"bin_width_cm-1": 40, "percent_of_modes": [0, 4, 5, 8, 6, 5, 6, 5, 6, 8, 8, 9, 4, 5, 4, 7, 5, 3, 3]}, "mean_frequency_cm-1": 382, "mean_frequency_by_element_cm-1": {"Zn": 176, "V": 275, "O": 458}, "debye_temperature_of_the_mean_frequency_K": 734, "widest_gap_cm-1": 0, "zero_point_energy_meV_per_atom": 71.1, "vibrational_free_energy_meV_per_atom": {"50 K": 71, "100 K": 70, "200 K": 62, "298 K": 47, "600 K": -34, "1000 K": -196}, "vibrational_entropy_J_per_K_mol_atoms": {"50 K": 1.2, "100 K": 4.2, "200 K": 11.3, "298 K": 17.8, "600 K": 32.5, "1000 K": 44.6}, "isochoric_heat_capacity_J_per_K_mol_atoms": {"50 K": 2.5, "100 K": 6.7, "200 K": 14.1, "298 K": 18.4, "600 K": 22.9, "1000 K": 24.2}, "isochoric_specific_heat_at_298_K_J_per_g_K": 0.615, "mean_on_site_force_constant_N_per_m": {"Zn": 161, "V": 326, "O": 222}, "rms_displacement_along_one_axis_at_298_K_Å": {"Zn": 0.097, "V": 0.093, "O": 0.086}, "rms_displacement_along_one_axis_at_0_K_Å": {"Zn": 0.044, "V": 0.044, "O": 0.054}, "rms_displacement_by_axis_at_298_K_Å": {"Zn": {"a": 0.1, "b": 0.093, "c": 0.092}, "V": {"a": 0.105, "b": 0.102, "c": 0.101}, "O": {"a": 0.092, "b": 0.09, "c": 0.089}}}, "ground_state": {"method": "r²SCAN+U", "program": "dft", "energy_above_hull_meV_per_atom": 89, "magnetic_order": "ferrimagnetic"}, "notes_on_the_results": {"notes": ["The zone's boundary is listed only where a wave doubles the cell. The softest mode there has 48% of its kinetic energy on V, 28% on O and 23% on Zn.", "The spectrum has no gap wider than 6 cm⁻¹.", "The remaining notes are on the crystal's structure and ground state.", "The crystal's relaxation began in space group R-3 with 22 atoms in the primitive cell, and didn't keep that symmetry."]}, "run_times": {"this_property": ["r²SCAN+U single point, 298 runs (spin-polarised): from 31 s (22 atoms, 96 k-points) to 2.7 min (44 atoms, 48 k-points) on 16 vCPUs, summing to 6.7 h.", "PBEsol+U single point, 4 runs (22 atoms, spin-polarised): from 14 s (3×3×3 k-mesh, light settings) to 22 s (36 k-points) on 4 vCPUs (AMD EPYC), summing to 72 s.", "PBEsol+U single point (22 atoms, 168 k-points, spin-polarised): 26 s on 16 vCPUs (AMD EPYC).", "PBEsol+U search for the lowest filling of the orbitals, 2 runs (22 atoms, 12 k-points, spin-polarised, light settings): 14 to 65 s each on 4 vCPUs (AMD EPYC).", "PBEsol+U relaxation (22 atoms, 36 k-points, spin-polarised, 9 steps): 26 s on 16 vCPUs (AMD EPYC).", "PBEsol+U single point with band energies, 3 runs (22 atoms, 168 k-points, spin-polarised): from 23 s (bands at 15 k-points) to 33 s (bands at 157 k-points) on 16 vCPUs (AMD EPYC), summing to 85 s.", "PBEsol+U DFPT permittivity and Born charges with their ground state (22 atoms, 96 k-points, further k-points of its own for the field's response, spin-polarised): 2.8 min on 16 vCPUs (AMD EPYC).", "phonopy, phonon spectrum and thermal properties from given force constants (22 atoms): 12 s on 4 vCPUs (AMD EPYC).", "phonopy, phonon density of states from given force constants (22 atoms): 6 s on 4 vCPUs (AMD EPYC).", "phonopy, phonon dispersion from given force constants (22 atoms): 2 s on 4 vCPUs (AMD EPYC).", "Together these used 108 vCPU-hours."]}}